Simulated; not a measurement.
{"material": "amorphous SiO₂/largely crystalline HfO₂ with an oxide layer of 75% Yb and 25% Be", "family": "dipole layers between amorphous silica and largely crystalline hafnia", "design": {"dopant": "Be", "codopant": "Yb", "share": 75}, "added_cations_1e14_per_cm2": {"Be": 1.81, "Yb": 5.44}, "method": "Learned potentials made this structure. NEP89 quenched the two films, and PET-MAD relaxed them, and then, with every mass set to 25 u, melted the middle of the stack at 5000 K, held it at 3200 K for 4.5 ps, cooled it to 1400 K in 9 ps and then to 100 K, and relaxed it. r²SCAN in VASP at 420 eV (PAW, Γ point, dipole correction) then relaxed it for up to 12 steps, towards 0.12 eV/Å. Atoms tagged 0 stayed where the potentials put them, and those tagged 2 moved as one body. A threshold shift is the vacuum step of a blank, which is the same stack with a layer of HfO₂, less this stack's. The learned potential is poor for open 4f shells, so it melted Lu in place of Yb, and only the DFT relaxation tells the two apart. There Yb is trivalent, with its 4f electrons held in the core, so their levels are left out of the gap. Our DFT code has no PAW file of Eu, Gd or Yb with 4f in the core, so VASP calculated these cells. The undoped ones are our DFT code's.", "check_against_measurements": "This method missed its check: for six elements, differences between mean shifts were 0.32 V off, where 0.25 was allowed and predicting no change gives 0.44. That supports a large change's direction, and not its size. The other quantities are unchecked. No measured shift was compared for Be. No measured shift was compared for Yb.", "limits": "There is no silicon channel, gate metal or fixed charge, and the layer was put at the interface by hand. The potentials have no explicit long-range electrostatics. PET-MAD's energies favour large dipoles more than r²SCAN's do, so it probably exaggerates differences between layers. The slab's free faces can set its gap. The melt's height is fixed by an assumed volume for each oxide, which the added thickness mostly repeats.", "note": "This is one small glass. Its step scatters from glass to glass by 0.6 to 1.2 V, depending on the layer, so only the mean of many is a prediction. A state's shares are of its weight inside VASP's PAW spheres, and another division would give other shares.", "zero_of_the_shifts": "The blank only adds HfO₂ to HfO₂, which should shift nothing, yet its vacuum step lies 0.26 ± 0.05 V from that of the stack with no layer, for an unknown cause. So the zero of these shifts is unsure by about that much, and those from the blank were mostly more negative than the measured ones.", "threshold_shift_of_all_cells_V": {"mean": -0.31, "standard_error": 0.082, "cells": 125, "mean_from_the_stack_with_no_layer": -0.051}, "r2SCAN": {"vacuum_step_hafnia_less_silica_eV": -1.05, "slab_gap_eV": 4.151, "highest_filled_state_shares": {"O": 0.87, "Si": 0.0, "Hf": 0.02, "Yb": 0.09, "Be": 0.01}, "lowest_empty_state_shares": {"O": 0.15, "Si": 0.0, "Hf": 0.85, "Yb": 0.0, "Be": 0.0}, "threshold_shift_V": -0.5, "largest_force_left_eV_per_angstrom": 0.122, "dopants": {"Be": {"effective_coordination_number": 3.37, "oxygen_bond_angstrom": 1.601, "share_of_its_oxygens_on_Si": 0.5, "share_of_its_oxygens_on_Hf": 0.5}, "Yb": {"effective_coordination_number": 5.55, "oxygen_bond_angstrom": 2.223, "share_of_its_oxygens_on_Si": 0.52, "share_of_its_oxygens_on_Hf": 0.48}}, "Si_O_Si_bridges": 40, "oxygens_on_one_Si": 16, "O_O_bonds": 0}, "structure_from_the_learned_potentials": {"cell_angstrom": [10.5, 10.5, 29.0], "elements": "O O Si O O O O O O O Si O O O Si Si O O Si Si O O Si Si O O Si O Si Si O Si Si Si Si Si O Si Si O Si O Si O O O O O Si O O O O O O Si O O O O O O O Si O O Si O O O O O Hf O O Hf O O O O O Hf Hf Hf O Hf O O O O Hf O O O Hf O O Hf Hf O O O O O O O Hf O O O Hf Hf Hf O O O O O O O O Hf O O O Hf Hf Hf O Hf O Hf O O Hf O O O O Hf Hf Hf O O Yb Yb Be O O O Yb O O Yb O O O Yb Yb Be O O O", "tags": "0101110100101101000010010111110001110000000001010000111101111101111110002112122122111122222122111122112112122111211221212211211212222112112212211111111111111111111", "positions_angstrom": [[8.918, 8.432, 8.504], [4.876, 8.721, 11.648], [9.775, 1.052, 7.27], [7.934, 10.202, 10.158], [6.487, 9.806, 17.867], [3.541, 0.159, 12.771], [4.837, 8.443, 8.102], [8.251, 6.457, 13.61], [6.283, 1.078, 8.718], [0.777, 1.049, 6.683], [6.292, 8.019, 12.031], [5.702, 6.305, 5.673], [9.915, 8.53, 10.941], [4.989, 6.436, 10.063], [7.134, 6.383, 6.546], [0.526, 9.416, 11.901], [3.78, 4.45, 5.419], [2.109, 9.531, 5.558], [1.842, 8.138, 6.399], [5.511, 2.351, 8.072], [7.082, 8.999, 13.046], [2.535, 3.349, 7.372], [4.111, 5.93, 6.069], [8.822, 3.439, 10.539], [6.579, 3.515, 7.849], [10.352, 9.502, 13.326], [0.459, 1.476, 10.048], [3.195, 5.93, 11.862], [6.234, 9.05, 16.389], [8.563, 8.756, 10.034], [4.159, 5.885, 7.693], [8.142, 3.76, 7.571], [2.794, 3.078, 8.941], [0.73, 5.224, 13.848], [1.867, 5.132, 11.226], [8.387, 5.176, 14.603], [8.94, 2.442, 6.971], [2.239, 0.499, 6.256], [9.228, 8.556, 6.913], [8.087, 7.658, 6.144], [5.133, 6.892, 8.536], [8.111, 5.044, 6.546], [3.501, 2.99, 6.108], [4.367, 2.756, 9.141], [4.866, 2.257, 6.598], [10.278, 2.778, 10.708], [2.849, 6.98, 5.75], [5.236, 4.162, 11.698], [3.508, 9.333, 8.431], [3.264, 0.193, 7.537], [6.653, 6.576, 8.088], [2.259, 8.384, 7.968], [7.497, 7.722, 10.821], [0.636, 5.947, 10.64], [1.313, 4.362, 12.586], [3.478, 9.556, 11.568], [0.204, 7.961, 6.456], [2.473, 4.247, 10.001], [7.656, 2.296, 10.675], [5.711, 6.584, 12.542], [6.091, 0.725, 11.625], [0.612, 0.348, 11.158], [8.663, 4.085, 9.082], [6.897, 0.916, 10.236], [3.459, 9.87, 9.956], [8.46, 4.436, 11.716], [4.777, 5.662, 11.503], [1.877, 1.829, 9.403], [7.207, 4.041, 14.41], [9.102, 10.183, 6.661], [2.8, 1.732, 5.325], [9.939, 0.973, 8.89], [10.342, 8.026, 23.248], [5.312, 0.053, 20.01], [6.654, 1.864, 16.772], [6.841, 2.778, 23.25], [1.19, 8.208, 18.877], [1.594, 4.071, 23.622], [3.341, 1.303, 21.861], [1.584, 0.028, 20.085], [10.34, 9.277, 21.664], [3.342, 2.777, 23.248], [6.914, 1.358, 18.745], [10.206, 4.065, 19.451], [3.136, 1.767, 18.979], [10.339, 9.549, 19.47], [8.592, 1.632, 23.675], [3.341, 6.554, 21.863], [6.843, 6.553, 21.862], [8.59, 9.321, 23.622], [8.592, 5.441, 22.15], [8.298, 2.855, 19.111], [10.342, 6.555, 21.859], [1.59, 1.63, 23.673], [3.624, 0.286, 14.769], [4.702, 5.296, 15.582], [4.701, 8.113, 19.329], [8.8, 6.942, 17.541], [3.342, 8.027, 23.25], [5.091, 1.631, 23.674], [9.883, 4.5, 14.463], [8.834, 8.215, 19.165], [10.341, 1.304, 21.862], [3.469, 4.445, 17.862], [0.705, 3.035, 17.929], [5.092, 6.881, 23.674], [5.818, 3.74, 15.884], [6.841, 9.276, 21.666], [10.341, 4.028, 21.668], [5.082, 2.208, 14.685], [6.75, 8.702, 19.558], [1.561, 8.617, 16.951], [6.843, 8.026, 23.249], [1.858, 5.383, 14.995], [8.183, 5.725, 16.092], [5.087, 4.072, 23.623], [8.588, 4.073, 23.624], [6.265, 4.547, 17.644], [6.842, 1.304, 21.863], [0.302, 10.386, 17.639], [8.594, 6.88, 23.675], [5.091, 0.19, 22.15], [8.31, 0.094, 19.88], [10.201, 5.54, 18.054], [3.341, 4.027, 21.664], [3.59, 3.592, 19.607], [6.871, 4.38, 19.511], [1.59, 0.191, 22.147], [5.628, 2.688, 19.509], [5.091, 5.441, 22.15], [5.091, 9.321, 23.623], [8.59, 0.192, 22.149], [6.841, 4.026, 21.666], [2.734, 9.006, 15.109], [3.523, 9.752, 19.52], [1.59, 9.321, 23.62], [5.168, 7.847, 16.302], [8.621, 5.268, 20.075], [3.342, 9.275, 21.665], [10.342, 2.777, 23.25], [1.744, 1.33, 17.624], [1.591, 5.441, 22.15], [1.59, 6.881, 23.675], [5.022, 5.212, 20.016], [9.156, 8.24, 14.469], [6.453, 2.798, 12.727], [6.83, 0.035, 12.929], [2.7, 6.93, 16.955], [7.228, 1.083, 13.924], [0.26, 6.697, 13.342], [9.405, 6.344, 11.69], [6.888, 6.919, 18.505], [7.742, 8.546, 16.067], [4.831, 6.32, 17.877], [5.543, 10.244, 15.459], [1.623, 4.634, 19.941], [10.284, 7.8, 16.303], [1.595, 5.025, 17.102], [3.556, 6.912, 14.959], [6.352, 1.175, 15.256], [2.98, 9.99, 17.623], [2.039, 8.792, 11.821], [2.4, 1.447, 15.772]]}, "structure_after_r2SCAN": {"cell_angstrom": [10.5, 10.5, 29.0], "elements": "O O Si O O O O O O O Si O O O Si Si O O Si Si O O Si Si O O Si O Si Si O Si Si Si Si Si O Si Si O Si O Si O O O O O Si O O O O O O Si O O O O O O O Si O O Si O O O O O Hf O O Hf O O O O O Hf Hf Hf O Hf O O O O Hf O O O Hf O O Hf Hf O O O O O O O Hf O O O Hf Hf Hf O O O O O O O O Hf O O O Hf Hf Hf O Hf O Hf O O Hf O O O O Hf Hf Hf O O Yb Yb Be O O O Yb O O Yb O O O Yb Yb Be O O O", "tags": "0101110100101101000010010111110001110000000001010000111101111101111110002112122122111122222122111122112112122111211221212211211212222112112212211111111111111111111", "positions_angstrom": [[8.918, 8.432, 8.504], [4.842, 8.806, 11.712], [9.775, 1.052, 7.27], [7.955, 10.243, 10.146], [6.518, 10.04, 17.508], [3.432, 0.331, 12.598], [4.837, 8.443, 8.102], [8.123, 6.479, 13.27], [6.283, 1.078, 8.718], [0.777, 1.049, 6.683], [6.27, 8.071, 12.019], [5.702, 6.305, 5.673], [9.865, 8.521, 10.948], [4.932, 6.508, 10.065], [7.134, 6.383, 6.546], [0.529, 9.382, 11.885], [3.78, 4.45, 5.419], [2.109, 9.531, 5.558], [1.842, 8.138, 6.399], [5.511, 2.351, 8.072], [7.125, 9.075, 12.96], [2.535, 3.349, 7.372], [4.111, 5.93, 6.069], [8.812, 3.386, 10.522], [6.579, 3.515, 7.849], [10.379, 9.532, 13.31], [0.466, 1.453, 10.047], [3.129, 5.967, 11.863], [6.271, 9.26, 16.035], [8.535, 8.786, 10.023], [4.159, 5.885, 7.693], [8.142, 3.76, 7.571], [2.794, 3.078, 8.941], [0.594, 5.252, 13.688], [1.819, 5.188, 11.126], [8.238, 5.279, 14.381], [8.94, 2.442, 6.971], [2.239, 0.499, 6.256], [9.228, 8.556, 6.913], [8.087, 7.658, 6.144], [5.133, 6.892, 8.536], [8.111, 5.044, 6.546], [3.501, 2.99, 6.108], [4.367, 2.756, 9.141], [4.866, 2.257, 6.598], [10.259, 2.73, 10.725], [2.849, 6.98, 5.75], [5.206, 4.234, 11.607], [3.508, 9.333, 8.431], [3.264, 0.193, 7.537], [6.653, 6.576, 8.088], [2.259, 8.384, 7.968], [7.414, 7.763, 10.745], [0.63, 6.011, 10.468], [1.174, 4.399, 12.419], [3.443, 9.617, 11.533], [0.204, 7.961, 6.456], [2.483, 4.284, 9.955], [7.623, 2.29, 10.629], [5.591, 6.675, 12.541], [6.045, 0.734, 11.596], [0.64, 0.284, 11.099], [8.663, 4.085, 9.082], [6.869, 0.91, 10.234], [3.458, 9.889, 9.929], [8.419, 4.388, 11.684], [4.72, 5.722, 11.488], [1.877, 1.842, 9.41], [7.024, 4.19, 14.366], [9.102, 10.183, 6.661], [2.8, 1.732, 5.325], [9.939, 0.973, 8.89], [10.388, 8.359, 22.748], [5.355, 0.374, 19.557], [6.526, 2.071, 16.515], [6.888, 3.111, 22.75], [1.33, 8.502, 18.554], [1.641, 4.404, 23.122], [3.388, 1.636, 21.361], [1.591, 0.402, 19.577], [10.386, 9.61, 21.164], [3.388, 3.109, 22.748], [6.929, 1.604, 18.406], [10.196, 4.234, 19.009], [3.253, 1.939, 18.526], [10.385, 9.798, 19.015], [8.638, 1.965, 23.175], [3.388, 6.886, 21.363], [6.889, 6.886, 21.362], [8.637, 9.654, 23.122], [8.638, 5.773, 21.65], [8.325, 3.159, 18.703], [10.389, 6.888, 21.359], [1.637, 1.963, 23.173], [3.602, 0.476, 14.564], [4.637, 5.529, 15.13], [4.738, 8.423, 18.889], [8.874, 7.101, 17.316], [3.388, 8.36, 22.75], [5.138, 1.963, 23.174], [9.729, 4.55, 14.269], [8.863, 8.497, 18.813], [10.388, 1.637, 21.362], [3.713, 4.386, 17.27], [0.678, 3.16, 17.582], [5.139, 7.213, 23.174], [5.402, 3.879, 15.744], [6.887, 9.609, 21.166], [10.387, 4.36, 21.168], [5.017, 2.32, 14.404], [6.763, 8.933, 19.147], [1.608, 8.771, 16.567], [6.89, 8.358, 22.749], [1.779, 5.461, 14.759], [8.264, 6.13, 15.736], [5.134, 4.404, 23.123], [8.635, 4.406, 23.124], [6.353, 4.867, 17.163], [6.888, 1.636, 21.363], [0.341, 10.539, 17.184], [8.64, 7.213, 23.175], [5.138, 0.523, 21.65], [8.418, 0.429, 19.455], [10.268, 5.673, 17.638], [3.388, 4.36, 21.164], [3.698, 3.756, 19.158], [6.909, 4.708, 19.026], [1.637, 0.524, 21.647], [5.673, 3.006, 19.107], [5.138, 5.774, 21.65], [5.137, 9.654, 23.123], [8.637, 0.525, 21.649], [6.888, 4.358, 21.166], [2.723, 9.144, 14.789], [3.554, 10.069, 19.044], [1.636, 9.654, 23.12], [5.22, 8.049, 15.908], [8.674, 5.595, 19.572], [3.388, 9.608, 21.165], [10.388, 3.11, 22.75], [1.735, 1.507, 17.271], [1.637, 5.774, 21.65], [1.637, 7.213, 23.175], [5.03, 5.486, 19.524], [9.101, 8.204, 14.266], [6.47, 2.925, 12.661], [6.854, 0.124, 12.889], [2.744, 7.075, 16.614], [7.302, 1.24, 13.789], [0.145, 6.725, 13.155], [9.337, 6.31, 11.478], [6.909, 7.128, 18.202], [7.787, 8.786, 15.797], [4.866, 6.616, 17.452], [5.544, 10.435, 15.131], [1.742, 4.826, 19.315], [10.321, 7.968, 16.1], [1.718, 5.174, 16.863], [3.468, 7.041, 14.477], [6.331, 1.382, 15.031], [3.028, 10.221, 17.15], [2.051, 8.759, 11.794], [2.378, 1.715, 15.445]]}, "run_times": ["melt and quench of 2 cells with the learned potential PET-MAD, 64 runs (163 atoms): 3,358 to 9,322 s each on 4 vCPUs (AMD EPYC).", "r²SCAN relaxation in VASP, 128 runs (163 atoms): 1,114 to 22,033 s each on 16 vCPUs (AMD EPYC, Intel Xeon).", "HSE06 single point in VASP, 4 runs (163 atoms): 1,211 to 2,397 s each on 16 vCPUs (AMD EPYC, Intel Xeon)."]}